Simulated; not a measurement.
{"formula": "ErBi2O4Cl", "space_group": "P4/mmm", "property": "point defect", "of": {"defect": "Zr on Er's site"}, "method": {"name": "r²SCAN supercell at one k-point, searched from several starting structures in PBEsol, corrected for its size, and set against HSE06's band edges", "program": "VASP 6.6.1, with our DFT code for the band edges and the permittivity, and pydefect 0.10.1 for the correction"}, "notes": ["Charges from +1 to −1 were calculated, in a supercell of 64 atoms whose images lie 10.9 Å apart. There, at one mean-value k-point, away from Γ, VASP relaxed seven defect structures with PBEsol, and then, with r²SCAN, the best at each charge that the defect held. A relaxation stops, often at its first step in the second functional, once it is predicted to gain under 4 meV more in the first or 8 meV in the second, and that gain is counted. One that runs out of steps may have up to 50 meV left. The size correction (after Kumagai and Oba) uses a static permittivity of 17 to 27 by axis.", "Only the nearest neighbours are listed, so longer bonds may be left out. In such a compound of Bi, HSE06's gap may be too wide as well as too narrow, and the levels' depths err with it. The edges' error also passes into the formation energies of charged states, and of those with a shallow or localised carrier.", "The remaining notes are on the crystal's structure and ground state.", "Er is calculated as trivalent, with its 4f electrons held in the core, so their moment and levels are left out. Its PAW file is pslibrary's, regenerated with an added f projector that was set by agreement with VASP.", "The gap in r²SCAN is typically 20 to 30% too narrow, by our tests.", "With spin–orbit coupling a gap in r²SCAN is usually too narrow, so it needn't be nearer the real one than the gap without.", "The ground state's values with spin–orbit coupling are our DFT code's without it, plus the changes that VASP finds in r²SCAN, since our DFT code can't add it with our PAW files that hold 4f electrons in the core."], "caution": "Some of these results are doubtful; see the notes after them.", "values": {"host_band_gap_eV": 2.45, "stable_charges": [1, 0], "transition_levels": [{"charges": "+1/0", "above_valence_band_eV": 2.44, "below_conduction_band_eV": 0.01, "kind": "shallow donor"}], "formation_energy_with_fermi_level_at_valence_band_top_eV": {"+1": -2.08, "0": 0.36}, "formation_energy_with_fermi_level_in_mid_gap_eV": -0.85, "growth_for_these_energies": {"favours_the_defect": "most", "chemical_potentials_from_elements_at_0_K_eV": {"Zr": -6.78, "Er": -7.18}, "in_equilibrium_with": ["elemental Bi", "solid Bi₄O₅Cl₂ (structure by analogy)", "solid ZrO₂ from the Materials Project", "solid BiOCl from the Materials Project"]}}, "structure": {"cell": {"a": 3.84, "c": 8.956}, "sites": [["Er", "1a", 0, 0, 0], ["Bi", "2h", 0.5, 0.5, 0.2761], ["O", "4i", 0, 0.5, 0.1513], ["Cl", "1b", 0, 0, 0.5]], "relaxed_in": "r²SCAN", "starting_structure": "a measured one from the Crystallography Open Database"}, "ground_state": {"method": "r²SCAN", "program": "our DFT code", "energy_above_hull_meV_per_atom": 0, "magnetic_order_without_4f_moments": "none"}, "notes_on_the_results": {"notes": ["Aligned by the mean electrostatic potential, HSE06's valence-band top lies 0.45 eV below r²SCAN's, and its conduction-band bottom 0.14 eV above r²SCAN's, whose gap is 1.86 eV with the supercell's settings. These values leave out spin–orbit coupling, which narrows the ground state's gap by 0.16 eV. The 4f electrons of Er are held in the core, so any band edge, level or trapping that they would bring is left out. Unless it is said below, a deep level stays put while those edges move, so its depth changes by that edge's shift.", "The level (+1/0) is shallow: no deeper state of its electron was found by a search that began in PBEsol, and a hydrogen-like model with a calculated band mass of 0.28 free-electron masses binds it by under 0.01 eV.", "At a charge of +1, it has 8 O at 2.26 Å, where Er had 8 O at 2.35 Å.", "Where Zr has a partly filled d or f shell, its levels are less sure, since r²SCAN misplaces such a shell. At a charge of −1 the extra electrons spread widely from each of the search's usual starting structures that settled in PBEsol, whose conduction band lies too low. So two distorted starting structures were relaxed again at a k-point where that band lies 1.10 eV higher. None gave a settled structure with those electrons localised in the gap. A DX centre isn't ruled out.", "Cl₂ and O₂ are taken as no richer than at 1000 K and 1 bar, and all else is at 0 K. With the Fermi level less than 2.08 eV above the valence-band top its energy is below zero, so it would form until it had pushed the Fermi level back.", "The remaining notes are on the crystal's structure and ground state.", "The ground state's band edges weren't searched for again with spin–orbit coupling, so its gap with that may be too wide."], "on_the_method": {"known_error": "Twenty donors' levels were 0.15 eV from measured ones on average, but the seven deeper than 0.1 eV were 0.4 off and the worst 1.4; formation energies were 0.5 eV off for Schottky and Frenkel pairs, nearly all in halides, and a like calculation of neutral oxygen vacancies was 0.8 eV off."}}, "run_times": {"this_property": ["Our DFT code, r²SCAN single point, 2 runs (8 atoms): 7 s (72 k-points) and 8 s (294 k-points) on 4 vCPUs (AMD EPYC).", "Our DFT code, HSE06 single point with band energies (8 atoms, 72 k-points, bands at 2 k-points): 31 s on 16 vCPUs (AMD EPYC).", "Our DFT code, r²SCAN single point with band energies (8 atoms, 128 k-points, bands at 4 k-points): 10 s on 4 vCPUs (AMD EPYC).", "Our DFT code, r²SCAN DFPT Γ-point phonons, permittivity and Born charges with their ground state (8 atoms, 100 k-points, 400-point k-mesh for the field's response in a reduced basis, 1,176-point k-mesh for the sum of the electric susceptibility): 99 s on 16 vCPUs (AMD EPYC).", "pydefect, finite-size charge corrections, 6 runs: 2 to 3 s each on 4 vCPUs (AMD EPYC), summing to 14 s.", "Its runs, timed or not, include those on the perfect crystal, and any on an element, but not those behind its hull of competing phases."]}}